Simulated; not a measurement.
{"formula": "Fr2LiCeCl6", "space_group": "Fm-3m", "property": "electric field gradients and quadrupole couplings", "method": {"name": "r²SCAN+U (U = 1 eV on Ce)", "program": "dft", "known_error": "In our tests on 74 crystals, none a known magnet or with a U, 83 quadrupole couplings lay typically 10% from the measured ones, but small ones can be far off, and in four salts with nearly degenerate d orbitals Fe's Mössbauer splittings were mostly 1.6 to 3 times too large."}, "notes": ["The gradients are for atoms at rest. Vzz is the tensor's principal value of largest size. A coupling is the size of eQVzz/h, for the isotope's tabulated quadrupole moment Q (Stone, IAEA, INDC(NDS)-0833, 2021).", "Spin–orbit coupling is left out, which can move the gradients at and beside Ce. In our tests it moved some heavy elements' by next to nothing, and Bi's in Bi₂Se₃ by over half.", "The gradients are those of the magnetic state, whose order, uneven filling of the orbitals or slight distortion can give a site a gradient or an asymmetry that the structure's symmetry forbids. Where it makes a site's atoms differ, the largest is given. An NQR line leaves out the hyperfine field of that order, which would split it.", "The remaining notes are on the crystal's structure and ground state.", "Nearly all the compounds of Fr from which the hull is built are copies of like elements' compounds, so a missing competing phase is likelier than usual.", "In our tests on UO₂, CeO₂ and CeF₃, the gap in r²SCAN+U was about 1 to 3 eV too narrow (against the measured gaps in Chen and Kaltsoyannis, J. Phys. Chem. C 126, 11426, 2022; Lukens et al., Chemical Science, 2023; and Itoh et al., Journal of Luminescence, 2009).", "r²SCAN+U can choose the wrong magnetic order, or give one to a crystal that really has none."], "caution": "The crystal's structure or ground state is in some doubt; see the notes after the results.", "values": {"sites": {"Fr": {"Vzz_1e21_V_per_m2": 0.0}, "Li": {"Vzz_1e21_V_per_m2": 0.0}, "Ce": {"Vzz_1e21_V_per_m2": 0.0}, "Cl": {"Vzz_1e21_V_per_m2": 3.26, "asymmetry": 0.0, "Vzz_axis": "along ⟨100⟩ (along its bonds to Ce and Li)", "isotope": "35Cl", "quadrupole_coupling_size_MHz": 6.43, "highest_NQR_line_MHz": 3.22}}}, "structure": {"cell": {"a": 10.753}, "sites": [["Fr", "8c", 0.25, 0.25, 0.25], ["Li", "4a", 0, 0, 0], ["Ce", "4b", 0.5, 0.5, 0.5], ["Cl", "24e", 0.2438, 0, 0]], "relaxed_in": "r²SCAN+U (U = 1 eV on Ce)", "starting_structure": "a guess, made by putting other elements into another crystal's structure, with its cell estimated from like compounds, by learned potentials and a fit to DFT's volumes"}, "ground_state": {"method": "r²SCAN+U", "program": "dft", "energy_above_hull_meV_per_atom": 0, "magnetic_order": "ferromagnetic", "kind_of_order_is_decided_in_this_method": false}, "notes_on_the_results": {"notes": ["Among the atoms of Cl, Vzz lies along 3 different directions.", "By Löwdin's projections, Cl's p orbital along the axis of Vzz holds 1.81 electrons, and the two across it 1.90 each on average. These counts move charge from anions to cations, so they compare only between sites with like neighbours, and to about 0.03 electron. In our tests an imbalance of under 0.2 electron followed the gradient poorly.", "The remaining notes are on the crystal's structure and ground state.", "The magnetic order is undecided, since the lowest states are too close to rank with confidence. The spins lie 7.6 Å or more apart and hardly couple, so they would be paramagnetic at all but the lowest temperatures.", "The electrons with a U may settle in several states, and this is the lowest that a search found in this cell."]}, "run_times": {"this_property": ["r²SCAN+U single point with electric field gradients (10 atoms, 128 k-points, spin-polarised): 48 s on 4 vCPUs (Intel Xeon).", "r²SCAN+U single point (10 atoms, 128 k-points, spin-polarised): 34 s on 4 vCPUs (Intel Xeon).", "Together these used 5.5 vCPU-minutes."]}}